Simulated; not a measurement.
{"formula": "Ba2CaAuO6", "space_group": "Fm-3m", "property": "Bader charges", "method": {"name": "r²SCAN, with Bader's analysis of the density", "program": "our DFT code", "known_error": "In our tests on over 100 crystals, our DFT code's and VASP's mean charges of an element differed by 0.01 e in the median, and by about 0.3 e at most, in perchlorates, where our DFT code's match a calculation with all the electrons."}, "notes": ["A Bader charge is not an oxidation state: in a salt it's usually smaller, and in an alloy it also counts how the atoms share the space.", "Our own script averages the atoms' charges, and gives any maximum of the density on a bond between two like atoms of a non-metal or metalloid to those atoms.", "Electrons between the atoms, as in an electride, count as an atom's unless the density has a maximum there.", "The values leave out spin–orbit coupling.", "The remaining notes are on the crystal's structure and ground state.", "Without a U, r²SCAN can turn an insulating oxide or halide with moments into a metal.", "r²SCAN can give a metal moments that are too large, or that the real one lacks, and can choose the wrong order."], "structure": {"cell": {"a": 8.414}, "sites": [["Ba", "8c", 0.25, 0.25, 0.25], ["Ca", "4a", 0, 0, 0], ["Au", "4b", 0.5, 0.5, 0.5], ["O", "24e", 0.2656, 0, 0]], "relaxed_in": "r²SCAN", "starting_structure": "a calculated one from the Alexandria database"}, "values": {"mean_charges_e": {"Ba": 1.6, "Ca": 1.56, "Au": 1.8, "O": -1.09}, "mean_basin_volumes_Å3": {"Ba": 23.1, "Ca": 10.5, "Au": 11.2, "O": 13.5}}, "ground_state": {"method": "r²SCAN", "program": "our DFT code", "energy_above_hull_meV_per_atom": 75, "magnetic_order": "ferromagnetic"}, "run_times": {"this_property": ["Our DFT code, r²SCAN single point with Bader charges (10 atoms, 9×9×9 k-mesh, spin-polarised): 42 s on 4 vCPUs (Intel Xeon)."]}}